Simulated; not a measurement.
{"formula": "NiSO4", "space_group": "Pnma", "property": "relaxed structure and formation energy", "method": {"name": "r²SCAN+U (U = 2.4 eV on Ni)", "program": "dft", "known_error": "On oxides and halides with a U in our tests, it missed measured formation enthalpies by 0.03 eV per atom and volumes by 1% on average. Its competing phases and elements may have used any of our builds. Put on one zero, their energies agreed within 0.13 meV per atom in nine of ten, but about one magnetic run in fifty ended in another state."}, "notes": ["A learned potential took the relaxation's first steps, and DFT finished it. No distortion of lower symmetry was looked for, except any that an order of spins or orbitals brings, so the crystal may be unstable against one.", "The hull is built from a list of measured and predicted phases of these elements, in the same method. Most of those were relaxed by a learned potential and then loosely by DFT, which in a few left the potential's cell as it was.", "The energies of the metals with a U, and of O₂, F₂ and Cl₂, each have a shift that is fitted to measured formation enthalpies.", "A label such as O1 counts that element's sites, in the structure's order.", "The formation energy is relative to Ni's fitted energy, orthorhombic S₈ and O₂'s fitted energy.", "In our tests on oxides of divalent Mn or Ni, the gap in r²SCAN with a U was mostly too narrow, by up to 1.8 eV.", "r²SCAN+U can choose the wrong magnetic order, or give one to a crystal that really has none."], "values": {"formation_energy_eV_per_atom": -1.513, "energy_above_hull_meV_per_atom": 8, "band_gap_eV": 3.87, "gap_is_direct": true, "least_direct_gap_eV": 3.87, "density_g_per_cm3": 3.89, "volume_Å3_per_atom": 11.02, "magnetic_order": "antiferromagnetic", "kind_of_order_is_decided_in_this_method": true, "net_moment_μB_per_formula_unit": 0.0, "dimensions_of_bonding": 3, "is_polar": false, "nearest_neighbours_Å": {"S–O": 1.46, "Ni–O": 1.98}, "neighbours": {"Ni": "6 O (2 at 1.98, 2 at 2.07 and 2 at 2.22 Å) [NiO₆ octahedron, uneven bonds, angles 77 to 103°]", "S": "4 O (2 at 1.46, 1 at 1.49 and 1 at 1.51 Å)", "O1": "1 S at 1.49 Å and 2 Ni at 2.22 Å", "O2": "1 S at 1.51 Å and 2 Ni at 2.07 Å", "O3": "1 S at 1.46 Å and 1 Ni at 1.98 Å (S–O–Ni 134°)"}, "shortest_distances_of_other_pairs_Å": {"Ni–Ni": 3.25}, "lowest_mixture_of_other_formulas": [{"formula": "NiS2O7", "space_group": "P2_1", "share_of_atoms": 0.556, "formation_energy_eV_per_atom": -1.45, "structure_is_from": "our own calculations"}, {"formula": "Ni2O(SO4)", "space_group": "C2/m", "share_of_atoms": 0.444, "formation_energy_eV_per_atom": -1.381, "structure_is_from": "OQMD"}], "energy_above_that_mixture_meV_per_atom": -93}, "measured": ["Measured on NiSO4 (orthorhombic, Cmcm): density 4.01 g/cm³ (298 K).", "Measured on NiSO4 (Cmcm): formation enthalpy -872.9 kJ/mol (298.15 K).", "Measured on NiSO4 (Cmcm): formation enthalpy -208.1 kcal/mol (298 K).", "Measured on NiSO4 (orthorhombic, Cmcm): formation enthalpy -873 kJ/mol (298 K).", "Measured on NiSO4 (Cmcm): volume 10.68 Å³/atom (diffraction)."], "structure": {"cell": {"a": 8.58, "b": 6.508, "c": 4.735}, "sites": [["Ni", "4a", 0, 0, 0], ["S", "4c", 0.1782, 0.25, 0.4775], ["O", "4c", 0.1262, 0.25, 0.7787], ["O", "4c", 0.3537, 0.25, 0.4557], ["O", "8d", 0.1245, 0.0614, 0.3421]], "relaxed_in": "r²SCAN+U (U = 2.4 eV on Ni)", "before_relaxation": {"source": "a guess, made by putting other elements into another crystal's structure, and relaxing or resizing it with learned potentials", "space_group": "Pnma", "cell": {"a": 8.504, "b": 6.548, "c": 4.718}, "sites": [["Ni", "4a", 0, 0, 0], ["S", "4c", 0.1785, 0.25, 0.4761], ["O", "4c", 0.1214, 0.25, 0.7749], ["O", "4c", 0.3558, 0.25, 0.4569], ["O", "8d", 0.127, 0.062, 0.3402]]}}, "notes_on_the_results": {"notes": ["Through its 6 O, Ni shares edges with 2 Ni, and corners with 6 S. Through its 4 O, S shares corners with 6 Ni.", "The crystal lies 8 meV per atom above another structure of this formula, a measured one (COD 2310561) in space group Cmcm. That structure has a formation energy of −1.521 eV per atom and 10.7 Å³ per atom, and is listed with 12 atoms in its primitive cell. On its own mesh of k-points, that structure's gap is 3.8 eV in r²SCAN+U (a full calculation may find another magnetic order, and a gap that differs by about 1 eV).", "The relaxed crystal is itself among the listed phases, one built by analogy with a form of CoSO₄.", "Occupations of the d shells' natural orbitals, out of 1 for each spin, with U = 2.4 eV on Ni: Ni, majority 1.00 × 4, 0.99 and minority 1.00 × 3, 0.13, 0.09.", "The band gap is direct, at the zone-boundary point k = (0, 0.5, 0). Here k is in the reciprocal axes of the conventional cell."]}, "run_times": {"relaxation_and_ground_state": ["The learned potential PET-OMat, first guess at the structure, which DFT may not use (24 atoms): 11 s on 4 vCPUs (AMD EPYC).", "r²SCAN+U single point, 10 runs (24 atoms): from 15 s (36 k-points, light settings) to 33 s (36 k-points, spin-polarised) on 4 vCPUs (Intel Xeon), summing to 4.6 min.", "r²SCAN+U single point, 13 runs (spin-polarised): from 8 s (48 atoms, 24 k-points, light settings) to 31 s (24 atoms, 144 k-points) on 16 vCPUs, summing to 3.6 min.", "r²SCAN+U relaxation (24 atoms, 36 k-points, spin-polarised, 6 steps): 20 s on 16 vCPUs (Intel Xeon).", "r²SCAN+U single point with band energies, 3 runs (24 atoms, 144 k-points, spin-polarised): from 34 s (bands at 17 k-points) to 1.9 min (bands at 96 k-points) on 16 vCPUs (Intel Xeon), summing to 3.0 min.", "Together these used 2.2 vCPU-hours."]}}